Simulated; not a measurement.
{"formula": "IrCuCdH6", "space_group": "C2", "property": "effective masses", "method": {"name": "r²SCAN without spin–orbit coupling or phonons, as the bare bands' conductivity masses, averaged over each edge's carriers at 300 K", "program": "The DFT code and BoltzTraP2 26.3.1"}, "notes": ["A carrier's mass is the harmonic mean over directions.", "The distance to the next band is the least at one k-point, among the states within 0.1 eV of the edge.", "Spin–orbit coupling on its heavy atoms can change the masses markedly.", "Coordinates of k are in the reciprocal axes of the conventional cell."], "caution": "Some of these results are doubtful; see the notes after them.", "structure": {"cell": {"a": 5.089, "b": 7.655, "c": 5.055, "beta": 112.4}, "sites": [["Ir", "2a", 0, 0, 0], ["Cu", "2a", 0, 0.3486, 0], ["Cd", "2b", 0, 0.8845, 0.5], ["H", "4c", 0.1461, 0.1579, 0.2451], ["H", "4c", 0.1954, 0.8375, 0.1976], ["H", "4c", 0.2035, 0.5387, 0.0583]], "relaxed_in": "r²SCAN", "starting_structure": "a calculated one from the Alexandria database"}, "values": {"electron_mass_mₑ": 0.57, "electron_masses_by_direction_mₑ": {"along b": 0.29, "at 19° from the normal to the ab plane": 0.69, "at 19° from a": 2.4}, "electron_density_of_states_mass_mₑ": 1.3, "effective_density_of_conduction_states_at_300_K_per_cm3": 3.5e+19, "conduction_bottom_at": "near k = (0.73, 0, −0.39)", "distance_to_the_next_conduction_band_eV": 0.9, "hole_mass_mₑ": 0.57, "hole_masses_by_direction_mₑ": {"along a": 0.25, "along b": 0.86, "normal to the ab plane": 12}, "hole_density_of_states_mass_mₑ": 1.7, "effective_density_of_valence_states_at_300_K_per_cm3": 5.7e+19, "valence_top_at": "near k = (0.01, 0, −0.23)", "distance_to_the_next_valence_band_eV": 0.46}, "ground_state": {"method": "r²SCAN", "program": "dft", "energy_above_hull_meV_per_atom": 35, "magnetic_order": "none"}, "notes_on_the_results": {"notes": ["The gap of these bands, 1.04 eV, is well under HSE06's with spin–orbit coupling, 1.80, so a light band's mass is probably too light.", "The remaining notes are on the crystal's structure and ground state.", "At its size, the gap in r²SCAN is typically 20 to 40% too narrow, by our tests, and can be under half the real one."], "on_the_method": {"known_error": "These bands' gap is far from HSE06's, which our tests don't cover, and a light band's mass can then be off by a factor of two or more."}}, "run_times": {"this_property": ["r²SCAN single point with band energies, 3 runs (9 atoms, 100 k-points): from 6 s (bands at 2 k-points) to 17 s (bands at 262 k-points) on 4 vCPUs (Intel Xeon), summing to 40 s.", "r²SCAN single point with band energies, 3 runs (9 atoms, 100 k-points): from 6 s to 18 s (both of those: bands at 320 k-points) on 16 vCPUs, summing to 34 s.", "BoltzTraP2, band interpolation and Boltzmann transport (9 atoms, 2 bands, 696 irreducible k-points): 12 s on 4 vCPUs (AMD EPYC).", "Together these used 13 vCPU-minutes."]}}